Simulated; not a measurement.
{"step": "CH3I* → CH3* + I*", "face": "Mo₅Si₃(110)", "about": "Part of a network of reactions for the thermal atomic layer deposition of Mo5Si3 on itself. The slab was cut from the crystal at rev-vdW-DF2's lattice (a = 9.661, c = 4.905 Å), and is 6.8 Å thick, with its lowest 39% of atoms held and Si outermost. In rev-vdW-DF2 it had the lowest surface energy of 18 endings of 3 low-index faces that aren't polar, each in its smallest cell, at chemical potentials midway between those of the film's equilibria with its two neighbouring solids. In rev-vdW-DF2's tests of this slab with Cl, CO and an adatom, a finer k-mesh than the energies' moved an energy of adsorption by up to 0.01 eV (0.7%), a wider cell (where the site was the same) by 0.010 eV (0.5%), and more held layers by 0.11 eV (5.8%), where the percentages are of those energies' mean size.", "method": "Plane-wave PAW DFT in our DFT code. rev-vdW-DF2 made the structures and vibrations, from starts that learned potentials proposed, and r²SCAN+rVV10, optB88-vdW and RPBE are single points on those structures. optB88-vdW is close kin to rev-vdW-DF2, so their agreement shows little, and RPBE has no dispersion, so it binds large fragments too weakly. A star marks what is adsorbed. Each fragment is alone in its cell on a clean face, where a film that grows is crowded and rough. Energies are electronic, with no zero-point energy unless they say so. The slab is Mo30Si24, with its lowest 21 atoms held, in a cell of 1.01 nm² by 25 Å, with a dipole correction. Its k-mesh is 2×2 shifted for structures and 3×3 for energies, which are extrapolated from a Gaussian smearing of 0.2 eV. Each energy had a search for lower electronic states. rev-vdW-DF2's also tested for a magnet, and the other methods have spin only where it found one. Wavenumbers are with the slab held still, so by the reduced mass the stretch of a bond to one of its atoms is too low, by up to about half where that atom is much the lighter. Reactants and products are each at their lowest found, and apart, from runs that aren't among those timed here. Free molecules and solids were relaxed in rev-vdW-DF2 too, in cells and meshes of their own, and each method has one cutoff for them and the slab. Atoms count as bonded within 1.22 times the sum of their covalent radii plus 0.1 Å, and hollows of different stacking aren't told apart.", "search": "The learned potential PET-MAD began 18 scans and 40 guesses with the bonds half made, and refined the lowest, which it also tried at 24 other places. Another learned potential climbed from 32 copies of the lowest tops. DFT tried 4 of the lowest paths, and a lower one may exist. Moves between sites and conformers are taken to be faster than the step. One calculator jumped between all these structures, which is the likely cause of any warning on its trajectory's energy.", "known_errors": ["Against 15 barriers of small molecules on Ru, Rh, Ir and NiAl, derived from measurements (three are those of functionals that match molecular beams, one of them RPBE), the mean absolute error was 0.41 eV (46% of the mean size) in rev-vdW-DF2, 0.50 (55%) in r²SCAN+rVV10, 0.35 (39%) in optB88-vdW and 0.16 (18%) in RPBE. On average rev-vdW-DF2 put the 7 from the gas 0.56 eV (77%) too low, the 5 splittings on the surface 0.29 eV (31%) too low and the 3 recombinations 0.28 eV (22%) too high. In rev-vdW-DF2, 29 differences between them of over 0.2 eV (0.87 on average) were 58% off, and 86% had the right sign. So rev-vdW-DF2 missed our pass mark (0.2 eV and 25%, with differences under 50% off and 85% right in sign). RPBE met it. Trends between faces are barely tested. No measured case had a halogen, a precursor or a large ligand, or was on Mo or a silicide.", "A random 162 steps were searched again on PET-MAD alone, about three times as hard and from another seed. In rev-vdW-DF2 its top was over 0.1 eV lower (about 14% of a typical barrier) in 24, and that much higher in 11. Only 10 of the lower ones were converged saddles that lead to the products, and those were at most 0.5 eV lower.", "As a test of the program alone, VASP made r²SCAN+rVV10 single points on the same structures for 1099 steps of smaller fragments without spin. Its barriers differed from our DFT code's by a mean 0.004 eV (0.6% of their mean size), and by at most 0.03."], "outcome": "The top is a saddle that was converged on DFT's forces, with a negative curvature along its mode. DFT relaxations from its two sides gave the structures before and after it. Those could stop at 0.05 eV/Å, so either may be a shelf and no true minimum.", "top_above_the_reactants_eV": {"rev-vdW-DF2": 0.72, "r²SCAN+rVV10": 0.68, "optB88-vdW": 0.66, "RPBE": 0.76, "range": "0.10 eV, 14% of their mean size (0.06 eV without RPBE)"}, "top_above_the_free_molecule_eV": {"rev-vdW-DF2": -0.2, "r²SCAN+rVV10": -0.32, "optB88-vdW": -0.24, "RPBE": 0.63, "range": "0.95 eV, 273% of their mean size (0.12 eV without RPBE)", "signs": "differ, but only by RPBE's"}, "reaction_energy_eV": {"rev-vdW-DF2": -1.62, "r²SCAN+rVV10": -1.69, "optB88-vdW": -1.63, "RPBE": -1.46, "range": "0.23 eV, 14% of their mean size (0.07 eV without RPBE)", "signs": "agree"}, "rates": {"about": "By transition-state theory, at kT/h over the highest in free energy of the top and the two sides, with no tunnelling, diffusion or count of equivalent paths. Where two fragments meet, a constant is per site, and is to be multiplied by both coverages. The adsorbate's atoms vibrate harmonically on a rigid slab, with imaginary modes and those under 50 cm⁻¹ raised to that, which understates the entropy of what is loosely bound.", "°C": [200, 300, 400], "forward": {"rev-vdW-DF2_zero_point_change_to_the_top_eV": -0.08, "rev-vdW-DF2_prefactor_over_the_top_at_300_°C_per_s": "5.1e+12", "log10_rate_constant_per_s": {"rev-vdW-DF2": [5.8, 7.1, 8.0], "r²SCAN+rVV10": [6.2, 7.4, 8.2], "optB88-vdW": [6.5, 7.6, 8.4], "RPBE": [5.4, 6.7, 7.7], "range": [1.1, 0.9, 0.7], "range_without_RPBE": [0.7, 0.5, 0.4]}}, "backward": {"rev-vdW-DF2_zero_point_change_to_the_top_eV": -0.05, "rev-vdW-DF2_prefactor_over_the_top_at_300_°C_per_s": "5.2e+13", "log10_rate_constant_per_s": {"rev-vdW-DF2": [-10.8, -6.4, -3.3], "r²SCAN+rVV10": [-11.2, -6.7, -3.6], "optB88-vdW": [-10.2, -5.9, -2.9], "RPBE": [-9.5, -5.3, -2.4], "range": [1.7, 1.4, 1.2], "range_without_RPBE": [1.0, 0.8, 0.7]}}, "from_the_gas": {"about": "Of an ideal gas that is trapped at every collision, and then either leaves or takes this step, on 15 sites a nm².", "collisions_per_site_and_s_at_10_Pa": [6800.0, 6200.0, 5700.0], "log10_chance_per_collision": {"rev-vdW-DF2": [-0.7, -0.9, -1.0], "r²SCAN+rVV10": [-0.1, -0.2, -0.3], "optB88-vdW": [-0.3, -0.6, -0.7], "RPBE": [-9.4, -8.1, -7.2], "range": [9.3, 7.9, 6.9], "range_without_RPBE": [0.6, 0.7, 0.7]}}}, "in_rev-vdW-DF2": {"apart": {"CH3I*": "I to 2 Mo", "CH3*": "C to 2 Mo; H to 1 Mo", "I*": "I to 2 Mo"}, "along_the_path": {"before": {"eV_against_the_top_on_the_structures_mesh": -0.73, "parting_C1–I5_Å": 2.21, "bonded": "I to 2 Mo"}, "top": {"eV_against_the_top_on_the_structures_mesh": 0.0, "parting_C1–I5_Å": 2.95, "bonded": "I to 2 Mo"}, "after": {"eV_against_the_top_on_the_structures_mesh": -2.37, "parting_C1–I5_Å": 5.0, "bonded": "C to 1 Si; I to 2 Mo"}}, "at_the_top": {"bonds_to_the_slab_Å": {"I5–Mo(s)": [2.81, 2.82]}, "own_bonds_Å": {"C1–H2": 1.08, "C1–H3": 1.08, "C1–H4": 1.09}, "bader_charge_e": -0.27, "bader_charges_e": {"C1": -0.15, "H2": 0.04, "H3": 0.05, "H4": 0.05, "I5": -0.26}, "work_function_eV": {"clean": 4.92, "with_it": 4.58}, "d_band_centre_of_the_bonded_atoms_when_clean_eV": -0.32, "moment_of_the_cell_μB": 0.66, "largest_move_of_a_slab_atom_Å": 0.13, "wavenumbers_cm-1": "283i 47 77 104 120 132 186 425 545 676 1324 1356 3015 3189 3224", "structure_Å": "C1 0.00 0.00 2.34; H2 0.01 1.08 2.31; H3 -0.02 -0.58 1.42; H4 0.16 -0.51 3.29; I5 -2.80 0.55 1.58; Mo(s) -1.87 1.53 -0.89; Mo(s) -3.72 -0.47 -0.88"}}, "notes": ["The top's structure and vibrations were found without spin. Its single point has spin, which lowers it by 0.03 eV in rev-vdW-DF2.", "No barrier was sought between the gas and its adsorbed state."], "run_times": ["a search for a fragment's poses with the learned potential PET-MAD (59 atoms): 162 s on 16 vCPUs (AMD EPYC).", "a search for a step's saddles with the learned potential PET-MAD (59 atoms): 466 s on 16 vCPUs (AMD EPYC).", "rev-vdW-DF2 search for a saddle and its ends in our DFT code, with the learned potential PET-MAD choosing the steps, 2 runs (59 atoms): 392 to 824 s each on 16 vCPUs (AMD EPYC, Intel Xeon).", "rev-vdW-DF2 relaxation of a slab in our DFT code (54 atoms): 20 s on 16 vCPUs (AMD EPYC).", "rev-vdW-DF2 single point on a slab in our DFT code, with a search for lower electronic states, 3 runs (54 to 59 atoms): 17 to 467 s each on 16 vCPUs (AMD EPYC, Intel Xeon).", "r²SCAN+rVV10 single point on a slab in our DFT code, with a search for lower electronic states, 2 runs (54 to 59 atoms): 51 to 192 s each on 16 vCPUs (AMD EPYC).", "optB88-vdW single point on a slab in our DFT code, with a search for lower electronic states, 2 runs (54 to 59 atoms): 41 to 126 s each on 16 vCPUs (AMD EPYC, Intel Xeon).", "RPBE single point on a slab in our DFT code, with a search for lower electronic states, 2 runs (54 to 59 atoms): 41 to 472 s each on 16 vCPUs (Intel Xeon).", "searches for saddles and their ends with a learned potential, and not DFT (59 atoms): 29 s on one shared H100.", "rev-vdW-DF2 force constants of an adsorbate by finite differences in our DFT code (59 atoms): 376 s on 16 vCPUs (Intel Xeon)."]}